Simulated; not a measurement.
{"fragment": "H2", "formula": "H2", "covered_by": "Cl*, 9 in the cell, or 8.8 a nm²", "face": "IrAl(110)", "about": "Part of a network of reactions for the thermal atomic layer deposition of IrAl on itself. The slab was cut from the crystal at rev-vdW-DF2's lattice (a = 3.006 Å), and is 6.5 Å thick, with its lowest 50% of atoms held and Al and Ir outermost. In rev-vdW-DF2 it had the lowest surface energy, by only 1 to 3%, of 8 endings of 5 low-index faces that aren't polar, each in its smallest cell, at chemical potentials midway between those of the film's equilibria with its two neighbouring solids. In rev-vdW-DF2's tests of this slab with Cl, CO and an adatom, a finer k-mesh than the energies' moved an energy of adsorption by up to 0.04 eV (2.2%), a wider cell (where the site was the same) by 0.02 eV (1.0%), and more held layers by 0.08 eV (4.1%), where the percentages are of those energies' mean size.", "method": "Plane-wave PAW DFT in our DFT code. rev-vdW-DF2 made the structures and vibrations, from starts that learned potentials proposed, and r²SCAN+rVV10, optB88-vdW and RPBE are single points on those structures. optB88-vdW is close kin to rev-vdW-DF2, so their agreement shows little. RPBE has no dispersion, so it binds large fragments too weakly, to the slab and to each other. A star marks what is adsorbed. Energies are electronic, with no zero-point energy unless they say so. PET-MAD ran with D3 dispersion. The slab is Al32Ir32, with its lowest 32 atoms held, in a cell of 1.02 nm² by 25 Å, with a dipole correction. Its k-mesh is 2×2 shifted for structures and 3×3 for energies, which are extrapolated from a Gaussian smearing of 0.2 eV. Each energy had a search for lower electronic states. rev-vdW-DF2's also tested for a magnet, and the other methods have spin only where it found one. In a bond or a structure the slab's atoms are marked (s) and the layer's (l), and z is from the slab's highest atom under the layer alone. Atoms count as bonded within 1.22 times the sum of their covalent radii plus 0.1 Å, and hollows of different stacking aren't told apart. Wavenumbers are with the slab held still, so by the reduced mass the stretch of a bond to one of its atoms is too low, by up to about half where that atom is much the lighter. The layer is held still too, so the stretch of a heavy atom's bond to one of its light atoms can be several times too low. The layer's copies are spectators, and whatever the equation names is added to them. Every structure has that same count, which stay whole on the slab but are arranged anew, and its energy is taken against the layer alone, as its own search arranged it, which needn't be the lowest way. What is added can squeeze the spectators into the rest of a small cell, which can cost more than on a wide face at this coverage. Only a metal atom that is added, bare or in a complex, may bond to spectators, and not if one of its ligands is their like. Any other bond to one counts as another species, and so as another step. Whether such a layer would form, or last at a process's temperature, isn't tested here.", "the_layer_alone_in_rev-vdW-DF2": {"copies_by_their_bonds": {"Cl to 2 Al and 1 Ir": 4, "Cl to 1 Ir": 2, "Cl to 1 Al and 1 Ir": 2, "Cl to 1 Al": 1}}, "known_errors": ["Against 9 binding energies of H, O and small molecules on Ru, Rh and Ir, derived from measurements, the mean absolute error was 0.33 eV (29% of the mean size) in rev-vdW-DF2, 0.49 (43%) in r²SCAN+rVV10, 0.33 (29%) in optB88-vdW and 0.29 (25%) in RPBE. In rev-vdW-DF2, all of them were too strong. RPBE's error is mostly that of NH₃ and two alkanes, which it binds too weakly or not at all. In rev-vdW-DF2, 7 differences between them of over 0.2 eV (0.61 on average) were 25% off, and 100% had the right sign. So rev-vdW-DF2 missed our pass mark (0.2 eV and 25%, with differences under 50% off and 85% right in sign). Trends between faces are barely tested. No measured case had a halogen, a precursor or a large ligand, or was on Mo or a compound.", "That check is of clean faces. Among spectators only two values were checked, water's binding among O on Ru and CO's barrier to burning among O on Rh (with 0.44 of a layer, against the measured 0.5), and the mean absolute error was 0.18 eV (20% of the mean size) in rev-vdW-DF2, 0.33 (37%) in r²SCAN+rVV10, 0.18 (21%) in optB88-vdW and 0.27 (30%) in RPBE. These are too few for a pass.", "A lower arrangement may exist. A fragment that is no step's reactant has seldom had such a start.", "Of 161 random states and tops on covered faces, a search twice as long from another seed found one lower by over 0.1 eV for 29 (18%), by 1.12 eV at most, and only a higher one for 25. It found one for 1 of the 2 that had none.", "In 14 random cases with no spin in the narrower cells, VASP's r²SCAN+rVV10 gave the saddles' heights over their two ends within 0.008 eV of this program's on average (1.0% of their mean size), and 0.04 eV at worst."], "search": "The learned potential PET-MAD relaxed 112 starts, and then 64 changes to the lowest. The starts brought the free molecule down onto the layer or into a hole in it, or took its poses from the clean face, so a lower form may lie behind a barrier. Some were set aside, as it broke up (10 starts); it left the surface (5 starts). Another learned potential relaxed the lowest again. DFT relaxed 5 of the proposed structures.", "reaction": "H2(g) → H2*", "its_energy_eV": {"covered": {"rev-vdW-DF2": -0.05, "r²SCAN+rVV10": -0.04, "optB88-vdW": -0.07, "RPBE": 0.0, "range": "0.07 eV, of values near zero (0.03 eV without RPBE)", "signs": "too near zero to tell"}, "clean": {"rev-vdW-DF2": -0.04, "r²SCAN+rVV10": -0.04, "optB88-vdW": -0.06, "RPBE": 0.01}}, "rise_from_the_clean_face_eV": {"rev-vdW-DF2": -0.01, "r²SCAN+rVV10": 0.0, "optB88-vdW": -0.01, "RPBE": 0.0, "range": "0.01 eV, of values near zero (0.01 eV without RPBE)", "signs": "too near zero to tell"}, "in_rev-vdW-DF2": {"bonded": "it lies clear of the slab", "bonded_on_the_clean_face": "no bond to the slab", "bonds_to_the_slab_Å": "none, and the nearest contact is 4.96 Å", "own_bonds_Å": {"H1–H2": 0.75}, "bader_charge_e": 0.0, "bader_charges_e": {"H1": 0.01, "H2": -0.01}, "work_function_eV": {"the_layer_alone": 6.16, "with_it": 6.15}, "wavenumbers_cm-1": "52i 66 122 143 176 4282", "to_the_nearest_spectators_Å": ["H1–Cl(l) 3.31", "H1–Cl(l) 3.36", "H1–Cl(l) 3.42"], "structure_Å": "H1 0.00 0.00 4.15; H2 0.55 -0.44 4.41; Cl(l) -0.25 -1.38 1.16; Cl(l) -2.08 1.74 2.16; Cl(l) 1.45 1.38 1.38"}, "doubts": ["Some of these results are doubtful; see the notes after them."], "notes_on_the_results": {"doubts": ["On PET-MAD 17 of 40 starts of H2* on the clean face broke up, so it may split as it lands. Its state is only the lowest that stayed whole."]}, "run_times": ["a search for a fragment's layers with the learned potential PET-MAD (80 atoms): 2,032 s on 16 vCPUs (AMD EPYC).", "anneals by molecular dynamics, and relaxations with a learned potential, and not DFT (73 atoms): 96 s on one shared H100.", "relaxations with a learned potential, and not DFT, 2 runs (73 to 75 atoms): 1 to 2 s each on one shared H100.", "rev-vdW-DF2 relaxation of a slab in our DFT code, 9 runs (73 to 75 atoms): 31 to 132 s each on 16 vCPUs (AMD EPYC).", "rev-vdW-DF2 single point on a slab in our DFT code, with a search for lower electronic states, 4 runs (73 to 75 atoms): 15 to 557 s each on 16 vCPUs (AMD EPYC, Intel Xeon).", "a search for a fragment's poses with the learned potential PET-MAD (66 atoms): 129 s on 16 vCPUs (AMD EPYC).", "a search for a fragment's poses among spectators with the learned potential PET-MAD (75 atoms): 419 s on 16 vCPUs (Intel Xeon).", "r²SCAN+rVV10 single point on a slab in our DFT code, with a search for lower electronic states, 2 runs (73 to 75 atoms): 102 to 243 s each on 16 vCPUs (AMD EPYC, Intel Xeon).", "optB88-vdW single point on a slab in our DFT code, with a search for lower electronic states, 2 runs (73 to 75 atoms): 38 to 56 s each on 16 vCPUs (AMD EPYC, Intel Xeon).", "RPBE single point on a slab in our DFT code, with a search for lower electronic states, 2 runs (73 to 75 atoms): 25 s each on 16 vCPUs (AMD EPYC).", "rev-vdW-DF2 force constants of an adsorbate by finite differences in our DFT code (75 atoms): 143 s on 16 vCPUs (AMD EPYC)."]}